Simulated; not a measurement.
{"formula": "BiMnPa2O8", "space_group": "I-4", "property": "Bader charges", "method": {"name": "r²SCAN, with Bader's analysis of the density", "program": "our DFT code", "known_error": "In our tests on over 100 crystals, our DFT code's and VASP's mean charges of an element differed by 0.01 e in the median, and by about 0.3 e at most, in perchlorates, where our DFT code's match a calculation with all the electrons."}, "notes": ["A Bader charge is not an oxidation state: in a salt it's usually smaller, and in an alloy it also counts how the atoms share the space.", "Our own script averages the atoms' charges, and gives any maximum of the density on a bond between two like atoms of a non-metal or metalloid to those atoms.", "The values leave out spin–orbit coupling.", "The remaining notes are on the crystal's structure and ground state.", "Few compounds of Pa have been made, so a missing competing phase is likelier than usual.", "r²SCAN can choose the wrong magnetic order, or give one to a crystal that really has none."], "caution": "The crystal's structure or ground state is in some doubt; see the notes after the results.", "structure": {"cell": {"a": 5.403, "c": 10.886}, "sites": [["Bi", "2a", 0, 0, 0], ["Mn", "2c", 0, 0.5, 0.25], ["Pa", "2b", 0, 0, 0.5], ["Pa", "2d", 0, 0.5, 0.75], ["O", "8g", 0.1886, 0.2938, 0.5936], ["O", "8g", 0.2056, 0.2615, 0.3343]], "relaxed_in": "r²SCAN", "starting_structure": "a calculated one from the Alexandria database"}, "values": {"mean_charges_e": {"Bi": 2.06, "Mn": 1.79, "Pa": 3.01, "O": -1.23}, "mean_basin_volumes_Å3": {"Bi": 16.6, "Mn": 9.3, "Pa": 15.0, "O": 12.9}}, "ground_state": {"method": "r²SCAN", "program": "our DFT code", "energy_above_hull_meV_per_atom": 113, "magnetic_order": "ferromagnetic", "kind_of_order_is_decided_in_this_method": false}, "notes_on_the_results": {"notes": ["The remaining notes are on the crystal's structure and ground state.", "The magnetic order is undecided, since the lowest states are too close to rank with confidence.", "The gap depends on the order: in r²SCAN and on the same k-points, another state, with opposed spins and no net moment, has a gap that is 0.20 eV wider.", "Without a U, the gap in r²SCAN of a compound with moments on an open d shell can be several times too narrow."]}, "run_times": {"this_property": ["Our DFT code, r²SCAN single point with Bader charges (12 atoms, 256 k-points, spin-polarised): 48 s on 4 vCPUs (AMD EPYC)."]}}